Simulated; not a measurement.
{"formula": "Hf3Ni4Si2", "space_group": "P-62m", "property": "orbital make-up of the electronic states", "method": {"name": "r²SCAN, with Löwdin's projections of the states", "program": "our DFT code", "known_error": "In our tests on 61 crystals, our DFT code and VASP agreed within 0.05 eV on a centre and 1 point on a share nine times in ten, but another choice of orbitals often changes a share by 10 to 60% of itself, and typically moves a centre by 0.1 eV, or by 0.3 for an early metal's d and 0.7 for a metal's p."}, "notes": ["Our DFT code projects the states on free atoms' orbitals, made orthogonal by Löwdin's method, and our own script averages over energy, so counts and shares are approximate.", "A shell's centre is the mean energy of the middle 80% of its filled states, over all its element's atoms, and its marks are the means around their 10% and 90% points. Its count includes its share of the bonds, so a formally empty shell has one too.", "Energies are from the Fermi level, and states are counted down to −12 eV, or −17 for Hf 5d and Si 3p. A shell may have gaps between its marks, so its centre is a mean and needn't be a level. Weight in a distant band can pull a mark far out, and the centre too.", "Densities of states are of both spins, and are converged to about 5%, except beside narrow peaks and in dips. Those at the Fermi level are averaged over about 0.1 eV, so beside a steep edge they take in its tail.", "The rest of the states lies in shells that aren't named, such as most elements' outer s, or in no orbital, as between the atoms. Most metals' empty p shells aren't projected on, so their neighbours' counts and shares take in part of that weight.", "These states are calculated without spin–orbit coupling, which would split Hf 5d."], "values": {"filled_shells": {"Hf 5d": {"electrons_per_atom": 3.2, "centre_eV": -2.77, "lower_mark_eV": -6.4, "upper_mark_eV": -0.6}, "Ni 3d": {"electrons_per_atom": 8.8, "centre_eV": -2.17, "lower_mark_eV": -3.6, "upper_mark_eV": -0.8}, "Si 3p": {"electrons_per_atom": 3.1, "centre_eV": -3.47, "lower_mark_eV": -5.9, "upper_mark_eV": -1.0}}, "states_at_the_fermi_level_per_eV_per_atom": 0.83, "mean_states_per_eV_per_atom_in_ranges_from_the_fermi_level": {"−1.5 to 0 eV": 1.0, "−0.3 to 0 eV": 0.9, "0 to 0.3 eV": 0.65, "0 to 1.5 eV": 0.44}, "shares_at_the_fermi_level_percent": {"Ni 3d": 50, "Hf 5d": 31, "Si 3p": 11, "the rest": 8}, "states_at_the_fermi_level_per_eV_per_atom_of_its_element": {"Hf 5d": 0.77, "Ni 3d": 0.93, "Si 3p": 0.41}}, "structure": {"cell": {"a": 6.262, "c": 3.8}, "sites": [["Hf", "3f", 0.3948, 0, 0], ["Ni", "1a", 0, 0, 0], ["Ni", "3g", 0.7543, 0, 0.5], ["Si", "2d", "1/3", "2/3", 0.5]], "relaxed_in": "r²SCAN", "starting_structure": "a calculated one from the Alexandria database"}, "ground_state": {"method": "r²SCAN", "program": "our DFT code", "energy_above_hull_meV_per_atom": 77, "magnetic_order": "none"}, "notes_on_the_results": {"notes": ["Within 1.5 eV of the Fermi level the density of states, per eV and atom and averaged over about 0.1 eV, is highest (1.91) at −1.35 eV. It stays above half of that from −2.38 to −1.18 eV, which reaches beyond those 1.5 eV. Within 1.5 eV of the Fermi level it is lowest (0.25) at +0.85 eV."]}, "run_times": {"this_property": ["Our DFT code, r²SCAN single point with density of states (9 atoms, 441 k-points, 2,448-point k-mesh for the density of states): 97 s on 4 vCPUs (AMD EPYC)."]}}